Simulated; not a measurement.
{"formula": "Hf3Ni4Ge4", "space_group": "Immm", "property": "pair of antisites", "of": {"defect": "Ge and Ni on each other's sites", "charge": 0}, "method": {"name": "r²SCAN supercell, relaxed in a fixed cell", "program": "dft", "known_error": "It wasn't checked against measurement; in our tests larger cells changed it by up to 0.52 eV, and may change it by more where the two atoms aren't neighbours or leave their sites."}, "notes": ["Two nearby atoms of unlike elements, from among Ge, Hf and Ni, were exchanged in a supercell of 55 atoms that repeats every 9.3 Å, and all atoms were relaxed in the fixed cell.", "An element's sites are numbered in the order in which the structure lists them.", "The values leave out spin–orbit coupling."], "values": {"energy_to_exchange_two_nearby_atoms_eV": 1.85}, "structure": {"cell": {"a": 3.89, "b": 6.471, "c": 12.825}, "sites": [["Hf", "2a", 0, 0, 0], ["Hf", "4j", 0.5, 0, 0.3718], ["Ni", "8l", 0, 0.3001, 0.3228], ["Ge", "4h", 0, 0.2001, 0.5], ["Ge", "4i", 0, 0, 0.2132]], "relaxed_in": "r²SCAN", "starting_structure": "a calculated one from the Materials Project"}, "ground_state": {"method": "r²SCAN", "program": "dft", "energy_above_hull_meV_per_atom": 17, "magnetic_order": "none"}, "notes_on_the_results": {"notes": ["The cheapest pair is Ge1–Ni (2.36 Å), whose exchange takes 1.85 eV.", "The mean distance to the atoms that were nearest to each site goes from 2.44 to 2.37 Å with Ni on Ge1's site (2 Ge and 1 Ni, which end at 2.26 to 2.45 Å) and from 2.42 to 2.50 Å with Ge on Ni's site (2 Ni and 3 Ge, which end at 2.26 to 2.67 Å).", "A learned potential (PET-OMat) gave DFT its first guesses, and found no other low minimum by pushing the atoms around this pair, leaving aside any in which it goes back. Also relaxed: Ge2–Ni (2.38 Å), 1.04 eV higher; Ge2–Ni (2.40 Å), 1.32 eV higher. That comparison is only on the relaxation's coarser k-points. Further pairs were relaxed only with that potential, which puts Ge2–Hf1 (2.73 Å), Hf2–Ni (2.81 Å), Ge1–Hf1 (2.75 Å) and 3 more higher, though it can misrank them."]}, "run_times": {"this_property": ["The learned potential PET-OMat, relaxations of a supercell with an antisite pair (55 atoms, 9 defect positions): 38 s on 16 vCPUs (AMD EPYC).", "r²SCAN relaxation in a fixed cell, 4 runs (55 atoms, 18 k-points): from 98 s (4 steps) to 2.3 min (6 steps) on 16 vCPUs (Intel Xeon), summing to 8.0 min.", "r²SCAN single point, 8 runs: from 85 s (11 atoms, 960 k-points) to 7.8 min (55 atoms, 192 k-points) on 16 vCPUs, summing to 26 min.", "r²SCAN single point (11 atoms, 90 k-points): 22 s on 4 vCPUs (Intel Xeon).", "Together these used 9.3 vCPU-hours.", "Its runs, timed or not, include those on the perfect crystal."]}}